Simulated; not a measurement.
{"formula": "CeCo3B2", "space_group": "P6/mmm", "property": "relaxed structure and ground state", "method": {"name": "rev-vdW-DF2", "program": "VASP 6.6.1", "in_general": "The crystal is relaxed with density functional theory in VASP, a plane-wave PAW code, using rev-vdW-DF2, a nonlocal van der Waals functional, with spin. DFT starts from a learned potential's guess (PET-MAD or PET-OMat) where that lies near the starting structure, and from the starting structure too where the guess goes far. A few collinear magnetic orders are tried wherever a moment survives, and the relaxation keeps the starting symmetry unless such an order lowers it. All this is at 0 K, for perfectly ordered crystals, without zero-point energy, spin–orbit coupling or a Hubbard U. VASP gives the energies, forces and stresses, and our own optimiser moves the atoms and the cell, with the stress corrected for the finite cutoff."}, "notes": ["Ce's 4f electrons are in the valence. Functionals often place such levels poorly, and we haven't tested rev-vdW-DF2 on them."], "structure": {"cell": {"a": 5.013, "c": 3.007}, "sites": [["Ce", "1a", 0, 0, 0], ["Co", "3g", 0.5, 0, 0.5], ["B", "2c", "1/3", "2/3", 0]], "relaxed_in": "rev-vdW-DF2", "starting_structure": "a measured one from the Crystallography Open Database", "before_relaxation": {"space_group": "P6/mmm", "cell": {"a": 5.061, "c": 3.038}, "sites": [["Ce", "1a", 0, 0, 0], ["Co", "3g", 0.5, 0, 0.5], ["B", "2c", "1/3", "2/3", 0]]}}, "values": {"volume_Å3_per_atom": 10.91, "density_g_per_cm3": 8.59, "formation_energy_eV_per_atom": -0.509, "band_gap_eV": 0.0, "magnetic_order": "none"}, "measured": ["Measured at an unlisted temperature: a = 5.061 Å and c = 3.038 Å (Monatshefte für Chemie 104, 1623, 1973; COD 1510931). The relaxed volume is 2.9% smaller."], "notes_on_the_results": {"notes": ["Relaxed CeCo₃B₂: space group P6/mmm, 6 atoms in the primitive cell, 10.91 Å³ per atom, 8.59 g/cm³", "Neighbours: Ce has 6 B at 2.89 Å, 12 Co at 2.92 Å and 2 Ce at 3.01 Å. Co has 4 B at 2.09 Å, 4 Co at 2.51 Å and 4 Ce at 2.92 Å. B has 6 Co at 2.09 Å and 3 Ce at 2.89 Å [BCo₆Ce₃ tricapped trigonal prism].", "Formation energy: −0.509 eV per atom, from fcc Ce (space group Fm-3m), ferromagnetic hcp Co (space group P6_3/mmc) and α-rhombohedral B (space group R-3m).", "Magnetism: no moments. No lower state came from starting with parallel or opposed spins.", "Band gap (rev-vdW-DF2): none, so it is a metal. The density of states at the Fermi level, averaged over about 0.1 eV, is 0.48 per eV per atom."]}, "run_times": {"this_calculation": ["VASP, rev-vdW-DF2 single point, 17 runs: from 67 s (6 atoms, 96 k-points, spin-polarised, light settings) to 26 min (12 atoms, 264 k-points, spin-polarised, light settings) on 16 vCPUs, summing to 1.9 h.", "The learned potential PET-OMat, finite-difference Hessian to precondition DFT's relaxation, 2 runs (6 atoms): 8 s each on 4 vCPUs (Intel Xeon).", "VASP, rev-vdW-DF2 relaxation, 2 runs (6 atoms): 3.9 min (360 k-points, 3 steps) and 7.0 min (832 k-points, 7 steps) on 16 vCPUs (AMD EPYC).", "VASP, rev-vdW-DF2 single point with band energies (6 atoms, 832 k-points, bands at 180 k-points): 4.0 min on 16 vCPUs (AMD EPYC).", "Together these used 35 vCPU-hours."]}}